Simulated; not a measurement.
{"series": "A metal's adatom takes a ligand from the terrace and desorbs (the metal and its face: Ru on RuAl(110); the element that it takes: Cl; its other ligands, which are O atoms: 0; the atoms of that element on the cell's terrace: 4)", "what_changes": "the atoms of that element that it already has", "about": "These values are gathered from the members' own records, and the series may have further members that aren't given here. A pair of members is compared in the methods that have both. The methods disagree on it if two put it in opposite orders, each by more than any stated margin, and it's otherwise too close to tell if one is within that margin. Signs are counted likewise. A percentage is null where the mean size is within the margin. Agreement between methods doesn't show that they're right.", "quantities": [{"quantity": "the barrier to the ligand's uptake, from the lowest earlier minimum, in eV"}, {"quantity": "the reaction energy of the ligand's uptake, to the lowest adsorbed product found, in eV", "methods_and_checks": ["Plane-wave PAW DFT on slabs in the DFT code, with no zero-point terms. A learned potential proposed the structures, r²SCAN+rVV10 converged them, and any other method is a single point on those. This sort of step hasn't been checked against measurements. In a related check of 14 measured bonds of H, O, Cl and I atoms to metals, r²SCAN+rVV10 overbound by a mean 12% (28% in the four with a halogen), where RPBE erred by 5%. RPBE has no dispersion term, so can put a state that dispersion binds, as it does a large adsorbed molecule, far too high. The methods' agreement is therefore also counted without it."], "agreement": {"margin": 0.03, "all methods but RPBE": {"on_each_pair's_order": {"agree": 3, "disagree": 0}}, "all methods": {"on_each_pair's_order": {"agree": 3, "disagree": 0}}, "rev-vdW-DF2 against r²SCAN+rVV10": {"on_each_pair's_order": {"agree": 3, "disagree": 0}, "mean_difference": 0.00667, "mean_absolute_difference_as_percent_of_the_mean_size": 27.1}, "RPBE against r²SCAN+rVV10": {"on_each_pair's_order": {"agree": 3, "disagree": 0}, "mean_difference": -0.0233, "mean_absolute_difference_as_percent_of_the_mean_size": 23.6}}}, {"quantity": "the desorption energy of the lowest adsorbed product found, in eV", "methods_and_checks": ["Plane-wave PAW DFT on slabs in the DFT code, with no zero-point terms. A learned potential proposed the structures, r²SCAN+rVV10 converged them, and any other method is a single point on those. This sort of step hasn't been checked against measurements. In a related check of 14 measured bonds of H, O, Cl and I atoms to metals, r²SCAN+rVV10 overbound by a mean 12% (28% in the four with a halogen), where RPBE erred by 5%. RPBE has no dispersion term, so can put a state that dispersion binds, as it does a large adsorbed molecule, far too high. The methods' agreement is therefore also counted without it."], "agreement": {"margin": 0.03, "all methods but RPBE": {"on_each_pair's_order": {"agree": 2, "disagree": 0, "too_close_to_tell": 1}}, "all methods": {"on_each_pair's_order": {"agree": 2, "disagree": 1}}, "rev-vdW-DF2 against r²SCAN+rVV10": {"on_each_pair's_order": {"agree": 2, "disagree": 0, "too_close_to_tell": 1}, "mean_difference": -0.04, "mean_absolute_difference_as_percent_of_the_mean_size": 2.5}, "RPBE against r²SCAN+rVV10": {"on_each_pair's_order": {"agree": 2, "disagree": 1}, "mean_difference": -1.88, "mean_absolute_difference_as_percent_of_the_mean_size": 36.9}}}, {"quantity": "the reaction energy, to the product in the gas, in eV", "methods_and_checks": ["Plane-wave PAW DFT on slabs in the DFT code, with no zero-point terms. A learned potential proposed the structures, r²SCAN+rVV10 converged them, and any other method is a single point on those. This sort of step hasn't been checked against measurements. In a related check of 14 measured bonds of H, O, Cl and I atoms to metals, r²SCAN+rVV10 overbound by a mean 12% (28% in the four with a halogen), where RPBE erred by 5%. RPBE has no dispersion term, so can put a state that dispersion binds, as it does a large adsorbed molecule, far too high. The methods' agreement is therefore also counted without it."], "agreement": {"margin": 0.03, "all methods but RPBE": {"on_each_pair's_order": {"agree": 3, "disagree": 0}}, "all methods": {"on_each_pair's_order": {"agree": 0, "disagree": 2, "too_close_to_tell": 1}}, "rev-vdW-DF2 against r²SCAN+rVV10": {"on_each_pair's_order": {"agree": 3, "disagree": 0}, "mean_difference": -0.03, "mean_absolute_difference_as_percent_of_the_mean_size": 4.7}, "RPBE against r²SCAN+rVV10": {"on_each_pair's_order": {"agree": 0, "disagree": 2, "too_close_to_tell": 1}, "mean_difference": -1.91, "mean_absolute_difference_as_percent_of_the_mean_size": 36.0}}}]}